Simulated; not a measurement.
{"material": "amorphous Sm₀.₇B₀.₃O₁.₅ on Si", "family": "amorphous insulators on silicon, germanium and other cubic channels", "design": {"channel": "Si", "host": "Sm", "guest": "B", "share": 0.3, "nitrogen": 0}, "what": "one periodic stack of amorphous Sm₀.₇B₀.₃O₁.₅ and Si(001), with two interfaces", "formula": "Sm32B14O85Si88", "method": "A stack is periodic, with two abrupt interfaces on Si(001), and has no native oxide, interlayer, hydrogen or fixed charge. The insulator has just enough extra anions to take the electrons of the faces' cut bonds. The insulator was melted and quenched between the faces by the learned potential PET-MAD, with every mass set to 25 u, under restraints that keep the channel whole, its back bonds free of anions, the anions apart and the film unpolarised. Then r²SCAN relaxed it for up to about eight steps at one k-point, with the channel's inner planes held, and lined up the two sides by the potentials at their atoms. The insulator's edges are medians over 6 cells of the glass alone, which PET-MAD quenched and r²SCAN relaxed. They are from PBE0 with 1/ε∞ of exact exchange, in one snapshot of PET-MAD's zero-point and 300 K vibrations. The channel's edges are HSE06's at r²SCAN's lattice, with the valence edge raised as spin–orbit coupling raises r²SCAN's. The code is our DFT code, but for the channel's lattice and spin–orbit shift and the glass's ε∞, which are VASP's.", "check_against_measurements": {"summary": "This method failed its check, against internal photoemission from one group on 12 channels and photoemission from seven groups on silicon. Between channels, a change in the insulator's conduction edge over the channel's valence edge was 0.68 eV off (root mean square), where 0.5 was allowed and predicting no change gives 0.70. A change of insulator was 0.69 eV off for electrons, against 0.64, and 0.87 for holes, against 0.92. Without silica, both were about twice as far off as predicting no change. Against internal photoemission, the conduction edges of insulators other than silica lay 0.5 eV too low on silicon, on average, and 0.5 eV too high on germanium. Barriers for holes were 0.7 eV too high on average, and Al₂O₃'s and HfO₂'s on silicon 0.9 to 2.3 eV too high. Nine of the alloy channels weren't compared, SiGe among them. The channel's gap, which the barrier for electrons subtracts, is unchecked, as are the density, the permittivity and the bonds.", "properties": {}}, "known_limit": "Where our DFT code holds a lanthanide's 4f shell in the core, it uses pslibrary's PAW files with an added f projector. That projector was set by agreement with VASP, so a repeat in VASP isn't wholly independent.", "caveats": ["The potential feels no long-range field, and it sets where the ions near the interface end up, and so the interface's dipole. Melting eight pairs again in r²SCAN moved their mean barriers by up to 0.7 eV, and the standard errors leave that out.", "A stack has a gap if r²SCAN gives it over 0.3 eV at its one k-point. The others are averaged in, and the mean is unsound if they are the majority.", "The learned potential treated Sm as Y. DFT has Sm with its 4f shell in the core, so the edges leave out any 4f levels.", "By our own rule, a cell is partly crystallised if its cations' strongest Bragg peak is over half a perfect crystal's. Glassy ones have 0.15 to 0.4 of it, and some lie between.", "The hybrid's gaps of these glasses can miss those of real films by about 2 eV either way. Silica's is 9.9 eV against a measured 8.9 (Afanas'ev and Stesmans, 2000)."], "this_stack": {"electron_barrier_ev": 1.712, "hole_barrier_ev": 3.291, "r2scan_gap_at_one_k_point_ev": 1.225}, "mean_of_all_stacks": {"electron_barrier_ev": 2.114, "hole_barrier_ev": 2.889, "percent_with_a_gap": 100.0}, "partly_crystallised": false, "strongest_bragg_peak_of_the_cations": 0.174, "mean_atom_of_the_channel_faces": {"bonds_to_insulator_anions": 2.0, "bonds_to_insulator_cations": 0.0, "bonds_along_the_face": 0.0, "share_with_under_four_bonds": 0.0}, "largest_force_left_ev_angstrom": 0.489, "quench_ps": 13.8, "structure_from_learned_potential": {"lattice_angstrom": [[10.88, 0.0, 0.0], [0.0, 10.88, 0.0], [0.0, 0.0, 30.615]], "sites_fractional": [["Si", 0.957, 0.9914, 0.4476], ["Si", 0.2869, 0.243, 0.4387], ["Si", 0.0007, 0.4683, 0.4511], ["Si", 0.2633, 0.7694, 0.4463], ["Si", 0.4855, 0.9796, 0.4423], ["Si", 0.7717, 0.2787, 0.4513], ["Si", 0.4674, 0.4719, 0.4472], ["Si", 0.7748, 0.7653, 0.4426], ["Si", 0.13, 0.3606, 0.4017], ["Si", 0.3921, 0.1168, 0.3928], ["Si", 0.119, 0.8851, 0.4047], ["Si", 0.368, 0.6207, 0.4024], ["Si", 0.6286, 0.3826, 0.4046], ["Si", 0.8607, 0.13, 0.4008], ["Si", 0.6289, 0.8692, 0.3997], ["Si", 0.8885, 0.6166, 0.4043], ["Si", 0.9971, 0.2463, 0.3563], ["Si", 0.2468, 0.9984, 0.3554], ["Si", 0.0038, 0.7505, 0.3581], ["Si", 0.2455, 0.4972, 0.3566], ["Si", 0.5122, 0.2564, 0.3551], ["Si", 0.7452, 0.0008, 0.355], ["Si", 0.4971, 0.7452, 0.3567], ["Si", 0.7535, 0.503, 0.3577], ["Si", 0.125, 0.125, 0.311], ["Si", 0.375, 0.375, 0.311], ["Si", 0.125, 0.625, 0.311], ["Si", 0.375, 0.875, 0.311], ["Si", 0.625, 0.125, 0.311], ["Si", 0.875, 0.375, 0.311], ["Si", 0.625, 0.625, 0.311], ["Si", 0.875, 0.875, 0.311], ["Si", 0.0, 0.0, 0.2665], ["Si", 0.25, 0.25, 0.2665], ["Si", 0.0, 0.5, 0.2665], ["Si", 0.25, 0.75, 0.2665], ["Si", 0.5, 0.0, 0.2665], ["Si", 0.75, 0.25, 0.2665], ["Si", 0.5, 0.5, 0.2665], ["Si", 0.75, 0.75, 0.2665], ["Si", 0.125, 0.375, 0.2221], ["Si", 0.375, 0.125, 0.2221], ["Si", 0.125, 0.875, 0.2221], ["Si", 0.375, 0.625, 0.2221], ["Si", 0.625, 0.375, 0.2221], ["Si", 0.875, 0.125, 0.2221], ["Si", 0.625, 0.875, 0.2221], ["Si", 0.875, 0.625, 0.2221], ["Si", 0.0, 0.25, 0.1777], ["Si", 0.25, 0.0, 0.1777], ["Si", 0.0, 0.75, 0.1777], ["Si", 0.25, 0.5, 0.1777], ["Si", 0.5, 0.25, 0.1777], ["Si", 0.75, 0.0, 0.1777], ["Si", 0.5, 0.75, 0.1777], ["Si", 0.75, 0.5, 0.1777], ["Si", 0.125, 0.125, 0.1333], ["Si", 0.375, 0.375, 0.1333], ["Si", 0.125, 0.625, 0.1333], ["Si", 0.375, 0.875, 0.1333], ["Si", 0.625, 0.125, 0.1333], ["Si", 0.875, 0.375, 0.1333], ["Si", 0.625, 0.625, 0.1333], ["Si", 0.875, 0.875, 0.1333], ["Si", 0.0005, 0.0008, 0.0903], ["Si", 0.252, 0.2508, 0.0865], ["Si", 0.006, 0.4972, 0.0862], ["Si", 0.2523, 0.7485, 0.0894], ["Si", 0.5002, 0.002, 0.088], ["Si", 0.7526, 0.2493, 0.0879], ["Si", 0.5043, 0.4979, 0.0886], ["Si", 0.7561, 0.7463, 0.0897], ["Si", 0.1332, 0.378, 0.0383], ["Si", 0.3815, 0.1278, 0.0409], ["Si", 0.1312, 0.8802, 0.0478], ["Si", 0.3834, 0.6302, 0.0453], ["Si", 0.6333, 0.3752, 0.0426], ["Si", 0.884, 0.1289, 0.0445], ["Si", 0.6312, 0.8745, 0.0475], ["Si", 0.8882, 0.6308, 0.0431], ["Si", 0.0301, 0.2225, 0.9967], ["Si", 0.2363, 0.0119, 0.0], ["Si", 0.9987, 0.779, 0.9998], ["Si", 0.2871, 0.4917, 0.9975], ["Si", 0.4908, 0.2738, 0.9958], ["Si", 0.7735, 0.9816, 0.0054], ["Si", 0.5302, 0.7362, 0.001], ["Si", 0.7407, 0.527, 0.0018], ["B", 0.6432, 0.2454, 0.8437], ["O", 0.0624, 0.4684, 0.672], ["Sm", 0.7795, 0.0341, 0.8234], ["O", 0.6236, 0.6193, 0.9927], ["B", 0.5474, 0.9001, 0.6856], ["O", 0.3594, 0.107, 0.8851], ["O", 0.4868, 0.7791, 0.8025], ["O", 0.7068, 0.7188, 0.4854], ["O", 0.9706, 0.6565, 0.6408], ["O", 0.2342, 0.2823, 0.5597], ["O", 0.7156, 0.2497, 0.4994], ["Sm", 0.7769, 0.001, 0.6919], ["O", 0.5561, 0.5971, 0.6464], ["Sm", 0.8961, 0.3678, 0.7105], ["O", 0.1916, 0.2173, 0.8128], ["O", 0.321, 0.5548, 0.5985], ["O", 0.8289, 0.8517, 0.5972], ["Sm", 0.0809, 0.8829, 0.7246], ["Sm", 0.136, 0.3136, 0.6233], ["O", 0.9843, 0.0557, 0.9095], ["O", 0.2779, 0.9351, 0.9585], ["Sm", 0.3709, 0.9132, 0.7607], ["O", 0.1315, 0.0241, 0.5451], ["O", 0.1556, 0.7368, 0.6714], ["Sm", 0.59, 0.7574, 0.8831], ["O", 0.7792, 0.7007, 0.9151], ["B", 0.9835, 0.5202, 0.6377], ["O", 0.4959, 0.7862, 0.9532], ["O", 0.9739, 0.6733, 0.7475], ["O", 0.6854, 0.6911, 0.8173], ["O", 0.5371, 0.2328, 0.948], ["O", 0.3172, 0.4215, 0.854], ["O", 0.9665, 0.0088, 0.6615], ["O", 0.65, 0.5402, 0.8929], ["O", 0.7523, 0.2147, 0.6773], ["O", 0.3262, 0.2733, 0.6471], ["O", 0.7211, 0.0298, 0.5754], ["O", 0.2464, 0.1519, 0.4787], ["O", 0.5005, 0.528, 0.4938], ["B", 0.6706, 0.2826, 0.6523], ["O", 0.8725, 0.8382, 0.7173], ["O", 0.0301, 0.4835, 0.5938], ["O", 0.7265, 0.5659, 0.5726], ["O", 0.4108, 0.1915, 0.7614], ["Sm", 0.3837, 0.2392, 0.8305], ["O", 0.3793, 0.109, 0.5699], ["O", 0.763, 0.253, 0.8319], ["O", 0.9423, 0.8957, 0.8412], ["O", 0.2967, 0.9792, 0.8265], ["Sm", 0.4458, 0.4611, 0.9062], ["O", 0.7748, 0.6376, 0.711], ["O", 0.9572, 0.0687, 0.4927], ["O", 0.6556, 0.8578, 0.6686], ["Sm", 0.1609, 0.5732, 0.7261], ["O", 0.618, 0.8312, 0.5831], ["O", 0.978, 0.2529, 0.9477], ["O", 0.5889, 0.1309, 0.8467], ["O", 0.713, 0.3922, 0.7502], ["Sm", 0.8764, 0.8837, 0.9147], ["O", 0.8961, 0.3614, 0.4661], ["O", 0.5766, 0.3407, 0.6765], ["Sm", 0.0146, 0.6964, 0.8233], ["O", 0.9209, 0.5214, 0.8354], ["Sm", 0.4548, 0.4144, 0.62], ["B", 0.7435, 0.581, 0.9199], ["B", 0.0836, 0.7185, 0.6341], ["B", 0.0473, 0.1047, 0.66], ["O", 0.157, 0.5564, 0.7965], ["O", 0.4253, 0.8914, 0.6192], ["O", 0.1404, 0.0978, 0.6301], ["Sm", 0.7287, 0.4775, 0.8216], ["Sm", 0.835, 0.398, 0.576], ["O", 0.7887, 0.5016, 0.9518], ["Sm", 0.0824, 0.2135, 0.5147], ["Sm", 0.2715, 0.7551, 0.9255], ["O", 0.2221, 0.7401, 0.4962], ["O", 0.0515, 0.7643, 0.9507], ["O", 0.5085, 0.0384, 0.4907], ["Sm", 0.1754, 0.6002, 0.5493], ["O", 0.4319, 0.8092, 0.5474], ["O", 0.435, 0.9053, 0.8827], ["O", 0.0172, 0.2336, 0.8709], ["Sm", 0.3445, 0.0704, 0.6486], ["B", 0.8683, 0.7134, 0.7256], ["O", 0.1232, 0.7489, 0.594], ["O", 0.858, 0.4665, 0.6441], ["Sm", 0.3217, 0.6372, 0.8223], ["B", 0.5718, 0.6859, 0.7985], ["Sm", 0.0994, 0.047, 0.8417], ["O", 0.7223, 0.0159, 0.9576], ["O", 0.1815, 0.7339, 0.8619], ["B", 0.991, 0.1818, 0.9102], ["O", 0.969, 0.2277, 0.5761], ["O", 0.8822, 0.8787, 0.9913], ["B", 0.4873, 0.8514, 0.5837], ["O", 0.5317, 0.5726, 0.7834], ["O", 0.0344, 0.212, 0.6835], ["Sm", 0.5966, 0.2097, 0.7376], ["O", 0.3741, 0.3554, 0.4566], ["O", 0.2712, 0.5591, 0.9509], ["O", 0.7015, 0.9318, 0.8779], ["O", 0.0485, 0.3578, 0.7558], ["Sm", 0.5565, 0.05, 0.916], ["O", 0.4535, 0.3066, 0.5583], ["O", 0.1381, 0.1214, 0.988], ["O", 0.0535, 0.0393, 0.7708], ["Sm", 0.5917, 0.157, 0.5416], ["Sm", 0.5897, 0.6584, 0.5327], ["Sm", 0.084, 0.3882, 0.8274], ["B", 0.7235, 0.9089, 0.5852], ["Sm", 0.3013, 0.9655, 0.5215], ["O", 0.5674, 0.3472, 0.8471], ["Sm", 0.1726, 0.1877, 0.7449], ["O", 0.069, 0.4932, 0.4974], ["O", 0.6706, 0.2953, 0.6078], ["O", 0.7195, 0.0588, 0.7569], ["Sm", 0.5801, 0.5318, 0.7151], ["Sm", 0.7512, 0.678, 0.6343], ["O", 0.3564, 0.5558, 0.7034], ["B", 0.3507, 0.234, 0.5618], ["O", 0.223, 0.7797, 0.7608], ["O", 0.42, 0.6439, 0.8838], ["O", 0.3695, 0.8819, 0.4546], ["O", 0.8756, 0.8686, 0.4576], ["B", 0.3626, 0.9938, 0.8649], ["O", 0.3929, 0.3871, 0.9813], ["O", 0.5313, 0.0291, 0.6905], ["O", 0.4628, 0.8206, 0.7035], ["Sm", 0.3665, 0.6939, 0.652], ["O", 0.2461, 0.012, 0.7098], ["Sm", 0.9668, 0.0146, 0.5796]]}, "structure_after_r2scan": {"lattice_angstrom": [[10.88, 0.0, 0.0], [0.0, 10.88, 0.0], [0.0, 0.0, 30.615]], "sites_fractional": [["Si", 0.9488, 0.9836, 0.447], ["Si", 0.2861, 0.2333, 0.4347], ["Si", 0.0017, 0.4623, 0.4456], ["Si", 0.2595, 0.7687, 0.4398], ["Si", 0.4897, 0.9703, 0.4379], ["Si", 0.7676, 0.2795, 0.45], ["Si", 0.4504, 0.4724, 0.447], ["Si", 0.7795, 0.7509, 0.4383], ["Si", 0.1289, 0.3513, 0.3986], ["Si", 0.3972, 0.1118, 0.3901], ["Si", 0.1147, 0.8881, 0.4031], ["Si", 0.362, 0.6163, 0.399], ["Si", 0.6234, 0.3878, 0.4065], ["Si", 0.8555, 0.1265, 0.4012], ["Si", 0.6326, 0.8592, 0.3975], ["Si", 0.8959, 0.6121, 0.3998], ["Si", 0.9917, 0.241, 0.3552], ["Si", 0.246, 0.9978, 0.3543], ["Si", 0.0053, 0.7522, 0.3559], ["Si", 0.2416, 0.4921, 0.3545], ["Si", 0.5136, 0.2587, 0.3548], ["Si", 0.7435, 0.9979, 0.3543], ["Si", 0.4947, 0.7422, 0.3553], ["Si", 0.7516, 0.501, 0.357], ["Si", 0.125, 0.125, 0.311], ["Si", 0.375, 0.375, 0.311], ["Si", 0.125, 0.625, 0.311], ["Si", 0.375, 0.875, 0.311], ["Si", 0.625, 0.125, 0.311], ["Si", 0.875, 0.375, 0.311], ["Si", 0.625, 0.625, 0.311], ["Si", 0.875, 0.875, 0.311], ["Si", 0.0, 0.0, 0.2665], ["Si", 0.25, 0.25, 0.2665], ["Si", 0.0, 0.5, 0.2665], ["Si", 0.25, 0.75, 0.2665], ["Si", 0.5, 0.0, 0.2665], ["Si", 0.75, 0.25, 0.2665], ["Si", 0.5, 0.5, 0.2665], ["Si", 0.75, 0.75, 0.2665], ["Si", 0.125, 0.375, 0.2221], ["Si", 0.375, 0.125, 0.2221], ["Si", 0.125, 0.875, 0.2221], ["Si", 0.375, 0.625, 0.2221], ["Si", 0.625, 0.375, 0.2221], ["Si", 0.875, 0.125, 0.2221], ["Si", 0.625, 0.875, 0.2221], ["Si", 0.875, 0.625, 0.2221], ["Si", 0.0, 0.25, 0.1777], ["Si", 0.25, 0.0, 0.1777], ["Si", 0.0, 0.75, 0.1777], ["Si", 0.25, 0.5, 0.1777], ["Si", 0.5, 0.25, 0.1777], ["Si", 0.75, 0.0, 0.1777], ["Si", 0.5, 0.75, 0.1777], ["Si", 0.75, 0.5, 0.1777], ["Si", 0.125, 0.125, 0.1333], ["Si", 0.375, 0.375, 0.1333], ["Si", 0.125, 0.625, 0.1333], ["Si", 0.375, 0.875, 0.1333], ["Si", 0.625, 0.125, 0.1333], ["Si", 0.875, 0.375, 0.1333], ["Si", 0.625, 0.625, 0.1333], ["Si", 0.875, 0.875, 0.1333], ["Si", 0.9985, 0.0027, 0.0906], ["Si", 0.2471, 0.2545, 0.0885], ["Si", 0.002, 0.498, 0.0873], ["Si", 0.2506, 0.7507, 0.0898], ["Si", 0.4972, 0.0035, 0.09], ["Si", 0.7502, 0.2518, 0.0878], ["Si", 0.5035, 0.4989, 0.0883], ["Si", 0.7534, 0.7463, 0.0904], ["Si", 0.1255, 0.3775, 0.0399], ["Si", 0.3773, 0.1325, 0.0457], ["Si", 0.1284, 0.8813, 0.0481], ["Si", 0.3804, 0.6325, 0.0458], ["Si", 0.6284, 0.3746, 0.041], ["Si", 0.881, 0.1305, 0.0448], ["Si", 0.6232, 0.8739, 0.05], ["Si", 0.8816, 0.6277, 0.0438], ["Si", 0.0291, 0.2206, 0.9972], ["Si", 0.2391, 0.0187, 0.0043], ["Si", 0.9871, 0.781, 0.0035], ["Si", 0.2751, 0.4951, 0.0015], ["Si", 0.4759, 0.2738, 0.9982], ["Si", 0.7632, 0.9836, 0.0095], ["Si", 0.5267, 0.7381, 0.0016], ["Si", 0.7345, 0.5274, 0.0008], ["B", 0.5972, 0.2276, 0.8441], ["O", 0.05, 0.4855, 0.6658], ["Sm", 0.7162, 0.9991, 0.8204], ["O", 0.6235, 0.6264, 0.9907], ["B", 0.5332, 0.8836, 0.6765], ["O", 0.2824, 0.0683, 0.8827], ["O", 0.5345, 0.8249, 0.8004], ["O", 0.717, 0.6776, 0.4774], ["O", 0.9612, 0.6622, 0.6284], ["O", 0.2356, 0.2847, 0.5522], ["O", 0.7187, 0.255, 0.5], ["Sm", 0.7584, 0.0041, 0.6821], ["O", 0.536, 0.605, 0.6413], ["Sm", 0.8829, 0.3943, 0.7067], ["O", 0.1601, 0.2106, 0.8115], ["O", 0.2967, 0.5234, 0.5991], ["O", 0.8113, 0.8421, 0.5876], ["Sm", 0.0677, 0.8879, 0.7197], ["Sm", 0.1505, 0.3377, 0.6198], ["O", 0.9753, 0.0541, 0.9152], ["O", 0.3065, 0.9485, 0.9646], ["Sm", 0.3859, 0.9425, 0.7487], ["O", 0.1294, 0.0247, 0.5423], ["O", 0.1332, 0.7324, 0.6694], ["Sm", 0.5677, 0.7402, 0.8827], ["O", 0.7817, 0.6866, 0.9069], ["B", 0.9738, 0.5252, 0.6289], ["O", 0.4945, 0.7925, 0.9534], ["O", 0.9529, 0.6865, 0.7492], ["O", 0.7157, 0.7018, 0.8123], ["O", 0.5023, 0.2209, 0.9498], ["O", 0.2686, 0.3831, 0.8653], ["O", 0.9611, 0.0221, 0.658], ["O", 0.6324, 0.5339, 0.8945], ["O", 0.7458, 0.2247, 0.6778], ["O", 0.3412, 0.2778, 0.6402], ["O", 0.7163, 0.0366, 0.5887], ["O", 0.2446, 0.1404, 0.4738], ["O", 0.4493, 0.5367, 0.4945], ["B", 0.6652, 0.2882, 0.6511], ["O", 0.8576, 0.8307, 0.7044], ["O", 0.0205, 0.4856, 0.5857], ["O", 0.6817, 0.5469, 0.5698], ["O", 0.3979, 0.1746, 0.7616], ["Sm", 0.35, 0.2149, 0.8351], ["O", 0.3755, 0.1084, 0.5631], ["O", 0.6999, 0.2261, 0.818], ["O", 0.8928, 0.9091, 0.8416], ["O", 0.2939, 0.9603, 0.8165], ["Sm", 0.409, 0.454, 0.9079], ["O", 0.7751, 0.6246, 0.7059], ["O", 0.947, 0.0602, 0.4924], ["O", 0.641, 0.8501, 0.6568], ["Sm", 0.1475, 0.5778, 0.7306], ["O", 0.5985, 0.856, 0.5696], ["O", 0.9772, 0.2564, 0.9487], ["O", 0.5451, 0.1182, 0.8569], ["O", 0.6929, 0.4077, 0.7496], ["Sm", 0.8495, 0.891, 0.9182], ["O", 0.8945, 0.3607, 0.463], ["O", 0.5747, 0.3538, 0.6734], ["Sm", 0.9478, 0.6973, 0.8265], ["O", 0.8906, 0.5035, 0.8366], ["Sm", 0.4758, 0.4191, 0.6089], ["B", 0.7368, 0.5725, 0.9173], ["B", 0.0775, 0.7163, 0.6292], ["B", 0.0375, 0.1225, 0.6557], ["O", 0.1336, 0.5896, 0.8068], ["O", 0.4189, 0.8871, 0.6175], ["O", 0.1296, 0.1174, 0.6253], ["Sm", 0.6975, 0.4685, 0.8209], ["Sm", 0.8251, 0.3909, 0.5655], ["O", 0.7825, 0.4996, 0.9508], ["Sm", 0.0766, 0.2219, 0.5076], ["Sm", 0.2438, 0.7663, 0.9297], ["O", 0.2149, 0.7467, 0.4899], ["O", 0.038, 0.766, 0.9542], ["O", 0.514, 0.0215, 0.4873], ["Sm", 0.1853, 0.5927, 0.5412], ["O", 0.4059, 0.7823, 0.5508], ["O", 0.3925, 0.8797, 0.8798], ["O", 0.9816, 0.2271, 0.8708], ["Sm", 0.3359, 0.0757, 0.6408], ["B", 0.8563, 0.7129, 0.7203], ["O", 0.1426, 0.7415, 0.5927], ["O", 0.8491, 0.4715, 0.6354], ["Sm", 0.283, 0.7251, 0.8216], ["B", 0.5977, 0.7154, 0.796], ["Sm", 0.0724, 0.0327, 0.8426], ["O", 0.7041, 0.0154, 0.9625], ["O", 0.134, 0.8019, 0.8647], ["B", 0.9758, 0.18, 0.9117], ["O", 0.9576, 0.2268, 0.5684], ["O", 0.8687, 0.8774, 0.9956], ["B", 0.4724, 0.8458, 0.5807], ["O", 0.5346, 0.6083, 0.7864], ["O", 0.0246, 0.2284, 0.6796], ["Sm", 0.5946, 0.2229, 0.7408], ["O", 0.3667, 0.3484, 0.4538], ["O", 0.2527, 0.5627, 0.9549], ["O", 0.6609, 0.9201, 0.8864], ["O", 0.0518, 0.3859, 0.7526], ["Sm", 0.5072, 0.018, 0.9295], ["O", 0.4553, 0.301, 0.547], ["O", 0.1392, 0.1218, 0.9878], ["O", 0.0374, 0.0373, 0.767], ["Sm", 0.5913, 0.143, 0.5403], ["Sm", 0.5774, 0.6636, 0.5248], ["Sm", 0.0727, 0.392, 0.8324], ["B", 0.7098, 0.9123, 0.5845], ["Sm", 0.293, 0.9553, 0.5158], ["O", 0.5328, 0.3366, 0.8493], ["Sm", 0.1578, 0.1921, 0.7419], ["O", 0.073, 0.4821, 0.4917], ["O", 0.6659, 0.288, 0.6062], ["O", 0.6917, 0.0452, 0.7491], ["Sm", 0.5477, 0.5527, 0.7136], ["Sm", 0.7416, 0.6704, 0.6292], ["O", 0.3403, 0.5548, 0.7037], ["B", 0.3502, 0.2335, 0.5532], ["O", 0.2277, 0.7867, 0.7522], ["O", 0.3793, 0.6392, 0.8811], ["O", 0.3748, 0.871, 0.4484], ["O", 0.868, 0.8603, 0.4577], ["B", 0.3242, 0.9686, 0.8601], ["O", 0.38, 0.3901, 0.9855], ["O", 0.5124, 0.011, 0.685], ["O", 0.4629, 0.7991, 0.699], ["Sm", 0.3376, 0.689, 0.6448], ["O", 0.2345, 0.0191, 0.7032], ["Sm", 0.9589, 0.018, 0.5756]]}, "definitions": "The barrier for holes is the channel's valence edge less the insulator's, and that for electrons is the insulator's conduction edge less the channel's. By our own rule, the glass's valence edge passes over one filled level for every 20 anions, which in oxides usually puts it 0.2 to 0.7 eV under the highest, and with nitrogen can put it further. Its conduction edge passes over up to as many empty levels that are spread over fewer than ten atoms.", "run_times": ["r²SCAN and HSE06 on the channel's crystal in our DFT code (8 atoms): 26 s on 16 vCPUs (Intel Xeon).", "melt, quench and vibrations of the glass with PET-MAD, 6 runs (100 atoms): 1,105 to 3,260 s each on 4 vCPUs (AMD EPYC, Intel Xeon).", "r²SCAN relaxation of the glass in our DFT code, 6 runs (100 atoms): 294 to 645 s each on 16 vCPUs (AMD EPYC, Intel Xeon).", "levels of the glass in our DFT code, once with HSE06 and twice with dielectric-dependent PBE0, 6 runs (100 atoms): 169 to 279 s each on 16 vCPUs (AMD EPYC, Intel Xeon).", "melt and quench of the insulator on the channel with PET-MAD, 10 runs (219 atoms): 625 to 1,197 s each on 16 vCPUs (AMD EPYC, Intel Xeon).", "r²SCAN relaxation of the stack in our DFT code, 10 runs (219 atoms): 126 to 310 s each on 16 vCPUs (AMD EPYC, Intel Xeon)."]}